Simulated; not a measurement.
{"formula": "CuBC4N4", "space_group": "P-43m", "property": "quasiparticle band gap", "method": {"name": "G₀W₀ from r²SCAN with the DFT code's correction for the incomplete basis, without phonons or spin–orbit coupling, but for the values that name the coupling", "program": "The DFT code, with the basis correction from", "known_error": "In our tests on 40 compounds of Cu, G₀W₀ from r²SCAN with the basis correction and the self-energy's diagonal alone missed 26 measured band gaps by 0.3 eV on average (by 14% in the median) and by 0.8 at worst, and was too wide in 6 and too narrow in 20. It lay from 0.19 eV below to 0.78 eV above the 14 measured optical gaps, which excitons can lower, and differed from them by 7% in the median. Spin–orbit coupling was included in those tests."}, "notes": ["For the gap with spin–orbit coupling, each band edge is moved as the coupling moves it in r²SCAN.", "Excitons absorb light below this gap: by some tens of meV in a covalent semiconductor, by up to several tenths of an eV in an oxide, and by 1 to 4 eV where molecular ions or separate groups, such as NO₂⁻ or VO₄³⁻, hold them.", "Coordinates of k are in the reciprocal axes of the conventional cell."], "caution": "Some of these results are doubtful; see the notes after them.", "values": {"band_gap_eV": 5.61, "gap_type": "indirect", "valence_top_at": "M", "conduction_bottom_at": "Γ", "least_direct_gap_eV": 5.72, "least_direct_gap_at": "near k = (0.2, 0.17, 0.17)", "numerical_error_eV": 0.25, "quasiparticle_weight_at_valence_top": 0.65, "quasiparticle_weight_at_conduction_bottom": 0.77, "gap_between_the_same_states_in_r²SCAN_eV": 3.54, "gap_between_the_same_states_with_bare_exchange_eV": 15.7, "band_gap_with_spin_orbit_eV": 5.54, "least_direct_gap_with_spin_orbit_eV": 5.64}, "structure": {"cell": {"a": 5.385}, "sites": [["Cu", "1a", 0, 0, 0], ["B", "1b", 0.5, 0.5, 0.5], ["C", "4e", 0.3303, 0.3303, 0.3303], ["N", "4e", 0.2067, 0.2067, 0.2067]], "relaxed_in": "r²SCAN", "starting_structure": "a measured one from the Crystallography Open Database"}, "ground_state": {"method": "r²SCAN", "program": "dft", "energy_above_hull_meV_per_atom": 492, "band_gap_eV": 3.46, "magnetic_order": "none"}, "notes_on_the_results": {"notes": ["In r²SCAN the conduction-band bottom is at a point near k = (0.16, 0.16, 0.16), where G₀W₀'s band is too near its own bottom to tell which is lower.", "In r²SCAN, G₀W₀'s two edge states lie 0.08 eV farther apart than r²SCAN's own band edges.", "On 32 k-points, with the screening and the empty bands cut off at 100 eV, G₀W₀'s gap is an unconverged 5.25 eV between the final edge states. Extrapolating the mesh, from 16 and 32 points, changes that by 0.00 eV. The DFT code's own correction for the incomplete basis, taken from two further runs on that finer mesh, one without it and one with it and with the program's own choice of bands and screening cutoff, changes it by +0.35 eV. The numerical error is about ±0.25 eV, mostly from the basis. The basis's share of that error isn't measured for this crystal, but is taken as 40% of the correction, and at least 0.25 eV.", "The compact d levels of Cu converge very slowly with the basis in GW, so where they form a band edge, the gap rests on the DFT code's correction for that basis, and may be off by a few tenths of an eV.", "As is usual, this G₀W₀ takes only the self-energy's diagonal, and linearises the quasiparticle equation. The weights Z are from the runs without the basis correction.", "The DFT code gives the quasiparticle levels and their correction for the basis, and our own scripts extrapolate them in k-points and interpolate them onto a denser mesh of k-points."]}, "run_times": {"this_property": ["G₀W₀@r²SCAN quasiparticle energies with their ground state, 2 runs (10 atoms, 384 bands, 100 eV screening cutoff): 16 s (16 k-points) and 24 s (32 k-points) on 4 vCPUs (Intel Xeon).", "r²SCAN single point with band energies, 2 runs (10 atoms, 54 k-points): 5 s (bands at 1 k-point) and 6 s (bands at 3 k-points) on 4 vCPUs (Intel Xeon).", "G₀W₀@r²SCAN quasiparticle energies without the basis correction, with their ground state (10 atoms, 32 k-points, 384 bands, 100 eV screening cutoff): 13 s on 4 vCPUs (Intel Xeon).", "G₀W₀@r²SCAN quasiparticle energies with the basis correction, with their ground state (10 atoms, 32 k-points, 239 bands, 101 eV screening cutoff): 13 s on 4 vCPUs (Intel Xeon).", "r²SCAN+SOC single point with band energies (10 atoms, 54 k-points, with a search for the band edges over many further k-points): 6 s on 16 vCPUs (Intel Xeon).", "Together these used 6.7 vCPU-minutes."]}}